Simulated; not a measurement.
{"material": "amorphous CaO on InP", "family": "amorphous insulators on silicon, germanium and other cubic channels", "design": {"channel": "InP", "host": "Ca", "guest": null, "share": 0.3, "nitrogen": 0}, "what": "one periodic stack of amorphous CaO and InP(001), with two interfaces", "formula": "Ca77In48O89P40", "method": "A stack is periodic, with two abrupt interfaces on InP(001), and has no native oxide, interlayer, hydrogen or fixed charge. Both of the channel's faces end in In. The insulator has just enough extra anions to take the electrons of the faces' cut bonds. The insulator was melted and quenched between the faces by the learned potential PET-MAD, with every mass set to 25 u, under restraints that keep the channel whole, its back bonds free of anions, the anions apart and the film unpolarised. Then r²SCAN relaxed it for up to about eight steps at one k-point, with the channel's inner planes held, and lined up the two sides by the potentials at their atoms. The insulator's edges are medians over 6 cells of the glass alone, which PET-MAD quenched and r²SCAN relaxed. They are from PBE0 with 1/ε∞ of exact exchange, in one snapshot of PET-MAD's zero-point and 300 K vibrations. The channel's edges are HSE06's at r²SCAN's lattice, with the valence edge raised as spin–orbit coupling raises r²SCAN's. The code is our DFT code, but for the channel's lattice and spin–orbit shift and the glass's ε∞, which are VASP's.", "check_against_measurements": {"summary": "This method failed its check, against internal photoemission from one group on 12 channels and photoemission from seven groups on silicon. Between channels, a change in the insulator's conduction edge over the channel's valence edge was 0.68 eV off (root mean square), where 0.5 was allowed and predicting no change gives 0.70. A change of insulator was 0.69 eV off for electrons, against 0.64, and 0.87 for holes, against 0.92. Without silica, both were about twice as far off as predicting no change. Against internal photoemission, the conduction edges of insulators other than silica lay 0.5 eV too low on silicon, on average, and 0.5 eV too high on germanium. Barriers for holes were 0.7 eV too high on average, and Al₂O₃'s and HfO₂'s on silicon 0.9 to 2.3 eV too high. Nine of the alloy channels weren't compared, SiGe among them. The channel's gap, which the barrier for electrons subtracts, is unchecked, as are the density, the permittivity and the bonds.", "properties": {}}, "caveats": ["The potential feels no long-range field, and it sets where the ions near the interface end up, and so the interface's dipole. Melting eight pairs again in r²SCAN moved their mean barriers by up to 0.7 eV, and the standard errors leave that out.", "A stack has a gap if r²SCAN gives it over 0.3 eV at its one k-point. The others are averaged in, and the mean is unsound if they are the majority.", "By our own rule, a cell is partly crystallised if its cations' strongest Bragg peak is over half a perfect crystal's. Glassy ones have 0.15 to 0.4 of it, and some lie between.", "The hybrid's gaps of these glasses can miss those of real films by about 2 eV either way. Silica's is 9.9 eV against a measured 8.9 (Afanas'ev and Stesmans, 2000)."], "this_stack": {"electron_barrier_ev": 1.402, "hole_barrier_ev": 2.036, "r2scan_gap_at_one_k_point_ev": 1.653}, "mean_of_all_stacks": {"electron_barrier_ev": 1.958, "hole_barrier_ev": 1.481, "percent_with_a_gap": 100.0}, "partly_crystallised": false, "strongest_bragg_peak_of_the_cations": 0.248, "mean_atom_of_the_channel_faces": {"bonds_to_insulator_anions": 2.25, "bonds_to_insulator_cations": 0.125, "bonds_along_the_face": 0.0, "share_with_under_four_bonds": 0.0}, "largest_force_left_ev_angstrom": 0.085, "quench_ps": 13.8, "structure_from_learned_potential": {"lattice_angstrom": [[11.81, 0.0, 0.0], [0.0, 11.81, 0.0], [0.0, 0.0, 37.559]], "sites_fractional": [["In", 0.0052, 0.0103, 0.4003], ["In", 0.2374, 0.2431, 0.3946], ["In", 0.9635, 0.4878, 0.3941], ["In", 0.2947, 0.7783, 0.3927], ["In", 0.5682, 0.9923, 0.399], ["In", 0.7593, 0.2552, 0.3817], ["In", 0.5564, 0.5344, 0.4056], ["In", 0.7744, 0.7775, 0.3967], ["P", 0.1214, 0.3823, 0.3581], ["P", 0.3924, 0.1248, 0.3615], ["P", 0.137, 0.8848, 0.3578], ["P", 0.395, 0.6214, 0.3583], ["P", 0.6221, 0.3908, 0.3545], ["P", 0.8897, 0.1195, 0.3516], ["P", 0.6414, 0.8712, 0.3494], ["P", 0.8771, 0.6334, 0.3539], ["In", 0.0063, 0.255, 0.3141], ["In", 0.2585, 0.0074, 0.3171], ["In", 0.0113, 0.758, 0.3165], ["In", 0.2568, 0.5072, 0.3169], ["In", 0.4997, 0.2526, 0.3164], ["In", 0.7564, 0.0043, 0.3124], ["In", 0.5015, 0.7498, 0.3145], ["In", 0.7532, 0.5069, 0.3142], ["P", 0.125, 0.125, 0.2751], ["P", 0.375, 0.375, 0.2751], ["P", 0.125, 0.625, 0.2751], ["P", 0.375, 0.875, 0.2751], ["P", 0.625, 0.125, 0.2751], ["P", 0.875, 0.375, 0.2751], ["P", 0.625, 0.625, 0.2751], ["P", 0.875, 0.875, 0.2751], ["In", 0.0, 0.0, 0.2358], ["In", 0.25, 0.25, 0.2358], ["In", 0.0, 0.5, 0.2358], ["In", 0.25, 0.75, 0.2358], ["In", 0.5, 0.0, 0.2358], ["In", 0.75, 0.25, 0.2358], ["In", 0.5, 0.5, 0.2358], ["In", 0.75, 0.75, 0.2358], ["P", 0.125, 0.375, 0.1965], ["P", 0.375, 0.125, 0.1965], ["P", 0.125, 0.875, 0.1965], ["P", 0.375, 0.625, 0.1965], ["P", 0.625, 0.375, 0.1965], ["P", 0.875, 0.125, 0.1965], ["P", 0.625, 0.875, 0.1965], ["P", 0.875, 0.625, 0.1965], ["In", 0.0, 0.25, 0.1572], ["In", 0.25, 0.0, 0.1572], ["In", 0.0, 0.75, 0.1572], ["In", 0.25, 0.5, 0.1572], ["In", 0.5, 0.25, 0.1572], ["In", 0.75, 0.0, 0.1572], ["In", 0.5, 0.75, 0.1572], ["In", 0.75, 0.5, 0.1572], ["P", 0.125, 0.125, 0.1179], ["P", 0.375, 0.375, 0.1179], ["P", 0.125, 0.625, 0.1179], ["P", 0.375, 0.875, 0.1179], ["P", 0.625, 0.125, 0.1179], ["P", 0.875, 0.375, 0.1179], ["P", 0.625, 0.625, 0.1179], ["P", 0.875, 0.875, 0.1179], ["In", 0.9989, 0.0012, 0.0768], ["In", 0.2547, 0.2456, 0.0785], ["In", 0.9946, 0.5052, 0.0787], ["In", 0.2522, 0.7497, 0.0782], ["In", 0.4978, 0.0044, 0.08], ["In", 0.7517, 0.2488, 0.0749], ["In", 0.5035, 0.4952, 0.0779], ["In", 0.7534, 0.7476, 0.0785], ["P", 0.1211, 0.3715, 0.0418], ["P", 0.389, 0.1324, 0.0381], ["P", 0.1401, 0.8861, 0.0379], ["P", 0.3784, 0.6218, 0.0383], ["P", 0.6286, 0.383, 0.0354], ["P", 0.8734, 0.1136, 0.0335], ["P", 0.6265, 0.8798, 0.0428], ["P", 0.8779, 0.6326, 0.0356], ["In", 0.9836, 0.2716, 0.0001], ["In", 0.287, 0.9907, 0.9983], ["In", 0.0267, 0.7517, 0.0008], ["In", 0.2311, 0.5069, 0.0041], ["In", 0.5276, 0.2384, 0.9947], ["In", 0.7202, 0.0016, 0.9952], ["In", 0.5098, 0.7574, 0.0035], ["In", 0.7662, 0.4963, 0.9925], ["O", 0.4776, 0.816, 0.5089], ["Ca", 0.5207, 0.5016, 0.492], ["O", 0.9816, 0.5427, 0.4479], ["O", 0.9205, 0.8436, 0.5054], ["Ca", 0.2036, 0.3641, 0.6196], ["Ca", 0.9214, 0.4926, 0.7856], ["Ca", 0.2489, 0.2809, 0.9404], ["O", 0.6632, 0.9525, 0.6694], ["Ca", 0.1802, 0.9558, 0.814], ["O", 0.8347, 0.3553, 0.5019], ["O", 0.2525, 0.3445, 0.7375], ["O", 0.0507, 0.3138, 0.9504], ["O", 0.8414, 0.5345, 0.9428], ["O", 0.8548, 0.6532, 0.8116], ["Ca", 0.3013, 0.7695, 0.4868], ["O", 0.02, 0.9187, 0.6786], ["O", 0.5203, 0.8949, 0.8841], ["Ca", 0.6221, 0.1685, 0.5338], ["O", 0.5518, 0.8215, 0.7484], ["O", 0.6525, 0.1503, 0.4155], ["O", 0.9831, 0.7962, 0.9501], ["O", 0.2407, 0.9619, 0.4962], ["Ca", 0.9516, 0.755, 0.7001], ["Ca", 0.2924, 0.4692, 0.7892], ["Ca", 0.0133, 0.2575, 0.6809], ["Ca", 0.1587, 0.5063, 0.717], ["Ca", 0.3191, 0.2953, 0.4982], ["Ca", 0.8554, 0.9794, 0.5505], ["Ca", 0.7023, 0.4458, 0.5517], ["O", 0.0312, 0.1656, 0.7326], ["O", 0.6117, 0.111, 0.9681], ["Ca", 0.4208, 0.9953, 0.5216], ["O", 0.258, 0.8546, 0.9013], ["Ca", 0.4768, 0.5122, 0.9546], ["Ca", 0.277, 0.7152, 0.9437], ["O", 0.1311, 0.6279, 0.9798], ["Ca", 0.6913, 0.6119, 0.6238], ["Ca", 0.5881, 0.7282, 0.5492], ["Ca", 0.9497, 0.8058, 0.7803], ["O", 0.5591, 0.582, 0.7758], ["O", 0.534, 0.07, 0.7813], ["Ca", 0.4103, 0.5676, 0.6332], ["O", 0.7529, 0.7213, 0.8923], ["Ca", 0.4904, 0.0037, 0.8354], ["Ca", 0.5529, 0.7699, 0.4539], ["Ca", 0.1487, 0.5767, 0.549], ["O", 0.7603, 0.0846, 0.5043], ["O", 0.676, 0.8931, 0.4322], ["O", 0.8603, 0.356, 0.4187], ["O", 0.7694, 0.4437, 0.608], ["O", 0.0436, 0.8138, 0.8395], ["O", 0.7105, 0.8964, 0.9512], ["O", 0.8268, 0.3324, 0.9851], ["Ca", 0.3726, 0.7689, 0.863], ["O", 0.0744, 0.9383, 0.7653], ["Ca", 0.9206, 0.7673, 0.6098], ["Ca", 0.8081, 0.731, 0.9489], ["O", 0.9797, 0.21, 0.8165], ["O", 0.7624, 0.1021, 0.7347], ["Ca", 0.8627, 0.3042, 0.9266], ["Ca", 0.8237, 0.9484, 0.4655], ["Ca", 0.6521, 0.0302, 0.9125], ["O", 0.9854, 0.5883, 0.7338], ["Ca", 0.1419, 0.2104, 0.5543], ["O", 0.0054, 0.9129, 0.588], ["O", 0.3598, 0.8745, 0.8099], ["O", 0.2588, 0.5371, 0.5963], ["O", 0.7533, 0.7852, 0.5768], ["Ca", 0.4184, 0.2202, 0.7636], ["Ca", 0.5008, 0.2565, 0.433], ["O", 0.5686, 0.5853, 0.6728], ["O", 0.5097, 0.0647, 0.5701], ["Ca", 0.2831, 0.5263, 0.4463], ["O", 0.0136, 0.0823, 0.535], ["O", 0.3993, 0.3752, 0.6432], ["O", 0.8449, 0.6723, 0.6578], ["O", 0.9198, 0.4009, 0.8773], ["Ca", 0.1299, 0.249, 0.7753], ["Ca", 0.7855, 0.2533, 0.6288], ["O", 0.4646, 0.1294, 0.8804], ["O", 0.5352, 0.5881, 0.5869], ["O", 0.7677, 0.3754, 0.7898], ["Ca", 0.3212, 0.029, 0.4449], ["O", 0.1363, 0.6194, 0.8941], ["Ca", 0.728, 0.2865, 0.7386], ["Ca", 0.6842, 0.9624, 0.7642], ["Ca", 0.8436, 0.0102, 0.6891], ["Ca", 0.8089, 0.2775, 0.8427], ["Ca", 0.7813, 0.2071, 0.4608], ["O", 0.6035, 0.4086, 0.4473], ["O", 0.6116, 0.6472, 0.972], ["Ca", 0.0851, 0.0938, 0.4795], ["O", 0.93, 0.0957, 0.4447], ["O", 0.3049, 0.2868, 0.5674], ["O", 0.131, 0.2695, 0.4973], ["Ca", 0.1139, 0.631, 0.8349], ["O", 0.1038, 0.4514, 0.8055], ["O", 0.0546, 0.445, 0.6649], ["O", 0.8029, 0.8061, 0.7327], ["Ca", 0.9597, 0.476, 0.6087], ["Ca", 0.5941, 0.3749, 0.6648], ["Ca", 0.701, 0.7022, 0.7754], ["O", 0.9241, 0.8515, 0.42], ["O", 0.418, 0.8831, 0.4216], ["Ca", 0.3971, 0.4587, 0.562], ["Ca", 0.4127, 0.9568, 0.7556], ["O", 0.2642, 0.1306, 0.8017], ["Ca", 0.3212, 0.2513, 0.6878], ["O", 0.8146, 0.9209, 0.8038], ["Ca", 0.4097, 0.7039, 0.7794], ["O", 0.3306, 0.4903, 0.5059], ["O", 0.2855, 0.4771, 0.9526], ["Ca", 0.7864, 0.5379, 0.8805], ["O", 0.4253, 0.3488, 0.8082], ["Ca", 0.8464, 0.8063, 0.8495], ["Ca", 0.8849, 0.5087, 0.6877], ["Ca", 0.1345, 0.0205, 0.7153], ["Ca", 0.8547, 0.6924, 0.5329], ["Ca", 0.3446, 0.2308, 0.8464], ["Ca", 0.6455, 0.0283, 0.6123], ["O", 0.3885, 0.8551, 0.9739], ["O", 0.1607, 0.1034, 0.4209], ["O", 0.4245, 0.6424, 0.9113], ["O", 0.5481, 0.349, 0.5418], ["Ca", 0.7717, 0.5016, 0.4599], ["O", 0.5391, 0.3127, 0.7197], ["Ca", 0.5842, 0.7559, 0.9174], ["Ca", 0.8959, 0.2313, 0.5446], ["O", 0.1434, 0.7178, 0.5118], ["Ca", 0.5729, 0.1061, 0.6953], ["O", 0.1735, 0.1875, 0.6542], ["O", 0.654, 0.4119, 0.8674], ["O", 0.4815, 0.3264, 0.9498], ["Ca", 0.036, 0.7303, 0.4584], ["O", 0.0272, 0.3245, 0.5827], ["Ca", 0.4551, 0.2277, 0.5987], ["O", 0.3204, 0.336, 0.4348], ["Ca", 0.0517, 0.0362, 0.6304], ["O", 0.7845, 0.3537, 0.6859], ["O", 0.9752, 0.6227, 0.5731], ["O", 0.3192, 0.59, 0.7401], ["O", 0.6884, 0.5963, 0.513], ["O", 0.7621, 0.1434, 0.5782], ["Ca", 0.0809, 0.8082, 0.899], ["O", 0.2137, 0.708, 0.4363], ["O", 0.4377, 0.1415, 0.4796], ["Ca", 0.0892, 0.8874, 0.5347], ["Ca", 0.2987, 0.5147, 0.8858], ["Ca", 0.5943, 0.4344, 0.8118], ["O", 0.7462, 0.1851, 0.8947], ["O", 0.2694, 0.0935, 0.9554], ["Ca", 0.4864, 0.5099, 0.7255], ["Ca", 0.0412, 0.5143, 0.9348], ["O", 0.5973, 0.1939, 0.6417], ["O", 0.3823, 0.0894, 0.714], ["O", 0.908, 0.1338, 0.6507], ["Ca", 0.5771, 0.2749, 0.8997], ["O", 0.2392, 0.3331, 0.8826], ["Ca", 0.0717, 0.3319, 0.8531], ["Ca", 0.3775, 0.9906, 0.9186], ["O", 0.3064, 0.6167, 0.8297], ["Ca", 0.9247, 0.0814, 0.776], ["Ca", 0.6497, 0.7829, 0.6953], ["O", 0.6885, 0.6422, 0.4239], ["Ca", 0.9973, 0.3632, 0.469], ["O", 0.4528, 0.6067, 0.4466]]}, "structure_after_r2scan": {"lattice_angstrom": [[11.81, 0.0, 0.0], [0.0, 11.81, 0.0], [0.0, 0.0, 37.559]], "sites_fractional": [["In", 0.9809, 0.0101, 0.4035], ["In", 0.2197, 0.2264, 0.3958], ["In", 0.945, 0.4771, 0.3945], ["In", 0.2746, 0.7644, 0.3946], ["In", 0.5435, 0.9804, 0.3988], ["In", 0.7391, 0.2469, 0.3817], ["In", 0.541, 0.5202, 0.4025], ["In", 0.753, 0.7722, 0.398], ["P", 0.1131, 0.3773, 0.3598], ["P", 0.3804, 0.1186, 0.3613], ["P", 0.1232, 0.8818, 0.3599], ["P", 0.3835, 0.6185, 0.3572], ["P", 0.6145, 0.387, 0.3516], ["P", 0.8792, 0.1183, 0.3525], ["P", 0.6323, 0.8692, 0.3492], ["P", 0.8685, 0.6313, 0.3551], ["In", 0.0012, 0.2507, 0.3148], ["In", 0.2505, 0.9989, 0.3182], ["In", 0.0062, 0.7531, 0.3176], ["In", 0.2504, 0.5014, 0.317], ["In", 0.4918, 0.2457, 0.3164], ["In", 0.7518, 1.0, 0.3128], ["In", 0.4958, 0.7453, 0.3145], ["In", 0.7514, 0.5046, 0.3141], ["P", 0.125, 0.125, 0.2751], ["P", 0.375, 0.375, 0.2751], ["P", 0.125, 0.625, 0.2751], ["P", 0.375, 0.875, 0.2751], ["P", 0.625, 0.125, 0.2751], ["P", 0.875, 0.375, 0.2751], ["P", 0.625, 0.625, 0.2751], ["P", 0.875, 0.875, 0.2751], ["In", 0.0, 0.0, 0.2358], ["In", 0.25, 0.25, 0.2358], ["In", 0.0, 0.5, 0.2358], ["In", 0.25, 0.75, 0.2358], ["In", 0.5, 0.0, 0.2358], ["In", 0.75, 0.25, 0.2358], ["In", 0.5, 0.5, 0.2358], ["In", 0.75, 0.75, 0.2358], ["P", 0.125, 0.375, 0.1965], ["P", 0.375, 0.125, 0.1965], ["P", 0.125, 0.875, 0.1965], ["P", 0.375, 0.625, 0.1965], ["P", 0.625, 0.375, 0.1965], ["P", 0.875, 0.125, 0.1965], ["P", 0.625, 0.875, 0.1965], ["P", 0.875, 0.625, 0.1965], ["In", 0.0, 0.25, 0.1572], ["In", 0.25, 0.0, 0.1572], ["In", 0.0, 0.75, 0.1572], ["In", 0.25, 0.5, 0.1572], ["In", 0.5, 0.25, 0.1572], ["In", 0.75, 0.0, 0.1572], ["In", 0.5, 0.75, 0.1572], ["In", 0.75, 0.5, 0.1572], ["P", 0.125, 0.125, 0.1179], ["P", 0.375, 0.375, 0.1179], ["P", 0.125, 0.625, 0.1179], ["P", 0.375, 0.875, 0.1179], ["P", 0.625, 0.125, 0.1179], ["P", 0.875, 0.375, 0.1179], ["P", 0.625, 0.625, 0.1179], ["P", 0.875, 0.875, 0.1179], ["In", 0.998, 0.001, 0.0768], ["In", 0.2534, 0.2462, 0.0785], ["In", 0.9954, 0.5034, 0.0786], ["In", 0.2498, 0.7511, 0.078], ["In", 0.4974, 0.0048, 0.0796], ["In", 0.7517, 0.247, 0.0749], ["In", 0.502, 0.4973, 0.078], ["In", 0.7516, 0.7477, 0.0784], ["P", 0.1153, 0.3653, 0.0407], ["P", 0.3872, 0.1335, 0.0375], ["P", 0.1361, 0.8853, 0.0371], ["P", 0.3751, 0.6219, 0.038], ["P", 0.6253, 0.3803, 0.0361], ["P", 0.8681, 0.108, 0.0327], ["P", 0.6233, 0.8786, 0.0418], ["P", 0.8726, 0.6265, 0.0357], ["In", 0.9768, 0.2635, 0.9986], ["In", 0.2818, 0.9938, 0.998], ["In", 0.0178, 0.7484, 0.0016], ["In", 0.2271, 0.5042, 0.0051], ["In", 0.5257, 0.2391, 0.9939], ["In", 0.712, 0.9989, 0.993], ["In", 0.5002, 0.7621, 0.0024], ["In", 0.7647, 0.4836, 0.9934], ["O", 0.4307, 0.783, 0.5095], ["Ca", 0.4937, 0.4853, 0.4877], ["O", 0.9539, 0.534, 0.448], ["O", 0.8782, 0.8436, 0.5061], ["Ca", 0.1548, 0.3712, 0.6247], ["Ca", 0.8908, 0.4757, 0.7902], ["Ca", 0.2262, 0.277, 0.94], ["O", 0.601, 0.9327, 0.6695], ["Ca", 0.1543, 0.9368, 0.8162], ["O", 0.8045, 0.3497, 0.5019], ["O", 0.2326, 0.3285, 0.7436], ["O", 0.0358, 0.3132, 0.9483], ["O", 0.827, 0.5215, 0.9418], ["O", 0.813, 0.635, 0.8122], ["Ca", 0.2645, 0.6912, 0.4963], ["O", 0.9727, 0.8915, 0.6768], ["O", 0.4981, 0.8875, 0.8811], ["Ca", 0.5503, 0.1495, 0.533], ["O", 0.5072, 0.8065, 0.7482], ["O", 0.6306, 0.14, 0.4143], ["O", 0.969, 0.7755, 0.95], ["O", 0.1886, 0.9457, 0.4983], ["Ca", 0.9041, 0.7262, 0.6968], ["Ca", 0.2691, 0.4511, 0.7929], ["Ca", 0.9428, 0.2291, 0.6809], ["Ca", 0.1223, 0.4845, 0.725], ["Ca", 0.2907, 0.2796, 0.5001], ["Ca", 0.8075, 0.9589, 0.5536], ["Ca", 0.6713, 0.4256, 0.5463], ["O", 0.0483, 0.1503, 0.7233], ["O", 0.6022, 0.1084, 0.9668], ["Ca", 0.3643, 0.9591, 0.5228], ["O", 0.2331, 0.8539, 0.8999], ["Ca", 0.4649, 0.5157, 0.9564], ["Ca", 0.2601, 0.7188, 0.9443], ["O", 0.1274, 0.6267, 0.9816], ["Ca", 0.6425, 0.5647, 0.627], ["Ca", 0.5484, 0.7062, 0.55], ["Ca", 0.9334, 0.7725, 0.7796], ["O", 0.5276, 0.5614, 0.7709], ["O", 0.5059, 0.0532, 0.7755], ["Ca", 0.3607, 0.5605, 0.634], ["O", 0.734, 0.7118, 0.8922], ["Ca", 0.4613, 0.9959, 0.833], ["Ca", 0.518, 0.7556, 0.4537], ["Ca", 0.0777, 0.5434, 0.556], ["O", 0.7155, 0.0924, 0.5045], ["O", 0.6461, 0.8803, 0.4337], ["O", 0.838, 0.3493, 0.4184], ["O", 0.7121, 0.4008, 0.6051], ["O", 0.0154, 0.7908, 0.8383], ["O", 0.7006, 0.8951, 0.9485], ["O", 0.8183, 0.32, 0.9842], ["Ca", 0.3497, 0.7593, 0.8636], ["O", 0.0499, 0.9186, 0.7663], ["Ca", 0.8595, 0.7477, 0.6097], ["Ca", 0.7886, 0.7218, 0.9492], ["O", 0.9588, 0.1875, 0.8138], ["O", 0.7605, 0.0765, 0.7338], ["Ca", 0.8485, 0.3066, 0.9247], ["Ca", 0.7886, 0.9516, 0.466], ["Ca", 0.6351, 0.0294, 0.9108], ["O", 0.9466, 0.5841, 0.7388], ["Ca", 0.0945, 0.2214, 0.5587], ["O", 0.9567, 0.8836, 0.5873], ["O", 0.3309, 0.8584, 0.8107], ["O", 0.2235, 0.5282, 0.5953], ["O", 0.7054, 0.7906, 0.5739], ["Ca", 0.3878, 0.2066, 0.7629], ["Ca", 0.4771, 0.2343, 0.4367], ["O", 0.518, 0.5667, 0.6736], ["O", 0.4364, 0.0333, 0.572], ["Ca", 0.2621, 0.5044, 0.4399], ["O", 0.9703, 0.0813, 0.5414], ["O", 0.3287, 0.3769, 0.656], ["O", 0.8161, 0.6165, 0.6546], ["O", 0.8966, 0.3911, 0.8709], ["Ca", 0.1104, 0.2168, 0.7752], ["Ca", 0.7186, 0.2201, 0.6286], ["O", 0.4543, 0.1229, 0.8798], ["O", 0.4923, 0.5692, 0.589], ["O", 0.7418, 0.3545, 0.7852], ["Ca", 0.2837, 0.0004, 0.4481], ["O", 0.1228, 0.6151, 0.8964], ["Ca", 0.6902, 0.253, 0.7367], ["Ca", 0.6545, 0.9414, 0.7588], ["Ca", 0.7915, 0.9753, 0.6844], ["Ca", 0.7862, 0.264, 0.8403], ["Ca", 0.7456, 0.2117, 0.4604], ["O", 0.5863, 0.3906, 0.4438], ["O", 0.5968, 0.6548, 0.9699], ["Ca", 0.0514, 0.0855, 0.485], ["O", 0.9018, 0.0978, 0.4477], ["O", 0.2762, 0.2724, 0.5643], ["O", 0.1021, 0.2612, 0.4993], ["Ca", 0.0971, 0.6117, 0.8375], ["O", 0.0785, 0.439, 0.8053], ["O", 0.0203, 0.4109, 0.6737], ["O", 0.7496, 0.7822, 0.7245], ["Ca", 0.8915, 0.4636, 0.6141], ["Ca", 0.5119, 0.3408, 0.6625], ["Ca", 0.6728, 0.6811, 0.7715], ["O", 0.9004, 0.8517, 0.4217], ["O", 0.3969, 0.875, 0.4197], ["Ca", 0.3615, 0.4427, 0.5599], ["Ca", 0.3706, 0.9404, 0.7572], ["O", 0.2474, 0.1095, 0.8055], ["Ca", 0.2252, 0.2222, 0.6919], ["O", 0.7899, 0.8941, 0.7975], ["Ca", 0.3821, 0.6855, 0.7802], ["O", 0.3023, 0.4918, 0.5022], ["O", 0.2732, 0.4666, 0.953], ["Ca", 0.7668, 0.5304, 0.8782], ["O", 0.4082, 0.3305, 0.8075], ["Ca", 0.8148, 0.7928, 0.8467], ["Ca", 0.8508, 0.4791, 0.6957], ["Ca", 0.1059, 0.9775, 0.7132], ["Ca", 0.8134, 0.6865, 0.5307], ["Ca", 0.328, 0.2209, 0.8478], ["Ca", 0.5785, 0.9997, 0.6099], ["O", 0.3792, 0.8582, 0.9718], ["O", 0.1368, 0.0943, 0.4234], ["O", 0.4054, 0.6416, 0.9125], ["O", 0.5113, 0.342, 0.5285], ["Ca", 0.7479, 0.4944, 0.458], ["O", 0.5048, 0.2769, 0.7179], ["Ca", 0.5664, 0.755, 0.9163], ["Ca", 0.8267, 0.2014, 0.5415], ["O", 0.0864, 0.688, 0.5153], ["Ca", 0.4974, 0.0806, 0.693], ["O", 0.1525, 0.1642, 0.6352], ["O", 0.6374, 0.403, 0.8637], ["O", 0.4878, 0.3333, 0.9496], ["Ca", 0.0115, 0.7196, 0.458], ["O", 0.0132, 0.3689, 0.5823], ["Ca", 0.3421, 0.162, 0.6065], ["O", 0.3033, 0.3165, 0.4363], ["Ca", 0.0079, 0.0127, 0.6262], ["O", 0.7661, 0.3179, 0.6855], ["O", 0.9022, 0.6023, 0.5751], ["O", 0.2789, 0.5758, 0.7438], ["O", 0.6528, 0.5852, 0.512], ["O", 0.6972, 0.1144, 0.5785], ["Ca", 0.0568, 0.7991, 0.8984], ["O", 0.1937, 0.6911, 0.4385], ["O", 0.4035, 0.1133, 0.4833], ["Ca", 0.0464, 0.8664, 0.5351], ["Ca", 0.2837, 0.5072, 0.8891], ["Ca", 0.5735, 0.4212, 0.8087], ["O", 0.7333, 0.1807, 0.8932], ["O", 0.2584, 0.0934, 0.9544], ["Ca", 0.432, 0.4807, 0.7238], ["Ca", 0.0303, 0.5195, 0.9392], ["O", 0.5188, 0.1658, 0.6402], ["O", 0.3115, 0.0593, 0.713], ["O", 0.8575, 0.1036, 0.646], ["Ca", 0.5645, 0.2727, 0.8987], ["O", 0.2193, 0.3275, 0.8813], ["Ca", 0.0509, 0.3144, 0.8516], ["Ca", 0.3597, 0.9852, 0.9174], ["O", 0.2876, 0.6001, 0.8323], ["Ca", 0.9007, 0.0494, 0.7751], ["Ca", 0.5808, 0.7598, 0.6952], ["O", 0.6668, 0.633, 0.4227], ["Ca", 0.97, 0.3539, 0.4708], ["O", 0.4294, 0.5882, 0.4414]]}, "definitions": "The barrier for holes is the channel's valence edge less the insulator's, and that for electrons is the insulator's conduction edge less the channel's. By our own rule, the glass's valence edge passes over one filled level for every 20 anions, which in oxides usually puts it 0.2 to 0.7 eV under the highest, and with nitrogen can put it further. Its conduction edge passes over up to as many empty levels that are spread over fewer than ten atoms.", "run_times": ["r²SCAN and HSE06 on the channel's crystal in our DFT code (8 atoms): 28 s on 16 vCPUs (AMD EPYC).", "melt, quench and vibrations of the glass with PET-MAD, 6 runs (112 atoms): 1,870 to 2,284 s each on 4 vCPUs (AMD EPYC).", "r²SCAN relaxation of the glass in our DFT code, 6 runs (112 atoms): 133 to 741 s each on 16 vCPUs (AMD EPYC).", "levels of the glass in our DFT code, once with HSE06 and twice with dielectric-dependent PBE0, 6 runs (112 atoms): 326 to 710 s each on 16 vCPUs (AMD EPYC, Intel Xeon).", "melt and quench of the insulator on the channel with PET-MAD, 10 runs (254 atoms): 542 to 1,240 s each on 16 vCPUs (AMD EPYC, Intel Xeon).", "r²SCAN relaxation of the stack in our DFT code, 10 runs (254 atoms): 349 to 692 s each on 16 vCPUs (AMD EPYC, Intel Xeon)."]}